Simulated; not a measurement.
{"formula": "PtAu(SO4)2", "space_group": "C2/m", "property": "Mössbauer parameters", "of": {"nucleus": "197Au"}, "method": {"name": "r²SCAN", "program": "dft", "known_error": "Those of linear gold(I) were 11 to 38% too small, and those of square-planar gold(III) up to 1.9 mm/s off, most of all where the measured one is near zero. These runs use the DFT code's usual PAW data, as the ground state did."}, "notes": ["The hyperfine field rests on the calculated magnetic order, leaves out its orbital and dipolar parts, which can be as large, and isn't given as a value. It has hardly been tested at this nucleus, and may be several times off.", "Spin–orbit coupling is left out, which can move the gradients at and beside Pt and Au. In our tests it moved some heavy elements' by next to nothing, and Bi's in Bi₂Se₃ by over half.", "The gradients are those of the magnetic state, whose order, uneven filling of the orbitals or slight distortion can give a site a gradient or an asymmetry that the structure's symmetry forbids.", "The line was fitted to shifts from −1.47 to +2.45 mm/s, so one outside that range may be further off.", "The remaining notes are on the crystal's structure and ground state.", "With spin–orbit coupling a gap in r²SCAN is usually too narrow, so it needn't be nearer the real one than the gap without.", "The magnetic orders were compared without spin–orbit coupling, which is strong on Pt, and can change which is lowest.", "r²SCAN can choose the wrong magnetic order, or give one to a crystal that really has none."], "caution": "The crystal's structure or ground state is in some doubt; see the notes after the results.", "structure": {"cell": {"a": 8.718, "b": 5.131, "c": 8.217, "beta": 105.29}, "sites": [["Pt", "2a", 0, 0, 0], ["Au", "2c", 0, 0, 0.5], ["S", "4i", 0.3305, 0, 0.7973], ["O", "4i", 0.2368, 0, 0.6201], ["O", "4i", 0.2453, 0, 0.9262], ["O", "8j", 0.0625, 0.2645, 0.1878]], "relaxed_in": "r²SCAN", "starting_structure": "a calculated one from the Alexandria database"}, "values": {"sites": {"Au": {"isomer_shift_mm_per_s": null, "quadrupole_splitting_mm_per_s": -2.56, "Vzz_1e21_V_per_m2": -23.9, "asymmetry": 0.19, "Vzz_axis": "towards a neighbouring O", "contact_hyperfine_field_T": null}}}, "ground_state": {"method": "r²SCAN", "program": "dft", "energy_above_hull_meV_per_atom": 83, "magnetic_order": "antiferromagnetic"}, "notes_on_the_results": {"notes": ["The parameters are for atoms at rest. Velocities are for the γ ray of 77.3 keV. The splitting has the sign of eQVzz, for the ground level's tabulated quadrupole moment Q of +547 mb (Stone, IAEA, INDC(NDS)-0833, 2021).", "At Au the isomer shift comes out as −3.07 mm/s.", "At Au the calculation gives a contact hyperfine field of zero.", "By Löwdin's projections in the DFT code, Au's d orbitals hold 9.64 electrons, and dxy + dx²−y² − (dxz + dyz)/2 − dz² is +0.33, with z along the axis of Vzz. These counts move charge from anions to cations, so they compare only between sites with like neighbours, and to about 0.03 electron. A positive imbalance makes Vzz more positive, but uneven p orbitals, which aren't counted, often outweigh it.", "The isomer shift is against a source in Pt, from the density at the nucleus by a straight line that is fitted to the measured shifts of 12 sites. It misses those by nearly a fifth of their range, so the shift isn't given as a value.", "The remaining notes are on the crystal's structure and ground state.", "Without a U, the gap in r²SCAN of a compound with moments on an open d shell can be several times too narrow."]}, "run_times": {"this_property": ["r²SCAN single point with electric field gradients (24 atoms, 120 k-points, spin-polarised): 3.9 min on 4 vCPUs (Intel Xeon).", "r²SCAN single point (24 atoms, 120 k-points, spin-polarised): 29 s on 16 vCPUs (AMD EPYC).", "Together these used 23 vCPU-minutes."]}}